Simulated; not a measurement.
{"material": "amorphous La₇₁Ti₁₅Y₁₄ oxide", "nominal_atomic_percent": {"La": 27.57, "O": 61.17, "Ti": 5.83, "Y": 5.44}, "how_its_cells_were_made": "The learned potential PET-MAD-S 1.6 cooled 6 melts of about 99 atoms (starting temperature 3500 to 4200 K) at 77 to 93 K/ps, with its pressure corrected to DFT's, to 45% of their starting temperature, and then to 300 K in a few ps. VASP, in r²SCAN+rVV10 without spin, then relaxed each glass's atoms and volume at 0 K. Springs kept the hot anions from pairing. So fast a quench leaves more disorder than a real glass has, and the composition may really crystallise or unmix.", "cell": "Number 6 of 6. One cell's values scatter about the glass's.", "atoms_in_the_cell": {"La": 27, "O": 60, "Ti": 6, "Y": 5}, "structure": {"method": "A learned potential's quench, last relaxed in r²SCAN+rVV10 by our DFT code.", "cubic_cell_side_angstrom": 11.617, "positions_angstrom": {"La": [[8.28, 11.06, 5.8], [2.93, 7.19, 6.62], [7.67, 0.2, 2.2], [2.88, 11.15, 6.81], [6.66, 8.93, 8.22], [7.89, 4.49, 1.18], [9.15, 8.29, 3.09], [3.09, 10.71, 1.84], [6.45, 8.63, 0.56], [11.14, 10.58, 0.97], [0.75, 6.78, 1.23], [0.73, 8.89, 4.71], [8.56, 5.07, 9.18], [0.07, 2.43, 6.89], [2.32, 8.89, 9.92], [0.44, 5.12, 4.58], [2.02, 1.22, 10.26], [6.22, 2.1, 8.24], [11.09, 10.36, 7.9], [0.69, 5.62, 9.07], [5.51, 9.08, 4.76], [5.46, 2.44, 4.55], [8.89, 3.16, 4.69], [6.29, 5.55, 6.58], [11.2, 2.83, 1.59], [4.12, 4.88, 9.76], [8.36, 11.12, 10.34]], "O": [[4.01, 4.76, 6.89], [1.92, 4.89, 11.25], [1.25, 0.34, 2.65], [4.19, 0.88, 3.06], [2.86, 6.72, 8.95], [0.64, 6.38, 6.72], [1.67, 10.61, 11.54], [9.93, 0.92, 2.23], [4.73, 9.13, 10.54], [8.64, 10.57, 8.07], [7.72, 8.83, 10.26], [4.81, 6.73, 4.13], [7.15, 6.78, 2.01], [1.16, 4.62, 2.31], [11.16, 1.32, 11.06], [2.14, 6.81, 4.27], [7.89, 6.78, 7.59], [0.03, 2.6, 4.05], [6.18, 11.46, 9.28], [9.59, 4.2, 2.64], [2.19, 2.76, 5.67], [5.22, 7.67, 6.9], [3.22, 9.37, 5.24], [4.44, 1.7, 6.57], [1.67, 9.21, 7.71], [3.39, 11.08, 9.2], [0.55, 7.45, 10.67], [6.88, 2.36, 1.47], [7.53, 9.95, 3.79], [6.99, 3.23, 6.35], [10.8, 7.02, 4.22], [10.78, 9.97, 3.34], [9.73, 3.7, 11.44], [4.05, 2.65, 8.99], [1.79, 3.58, 8.24], [3.23, 6.33, 1.59], [10.7, 3.54, 8.85], [9.93, 1.16, 5.88], [6.8, 4.43, 3.78], [8.42, 1.9, 9.61], [4.6, 8.85, 2.42], [3.86, 3.55, 2.84], [10.1, 4.61, 6.02], [8.68, 10.02, 1.01], [2.22, 2.52, 1.04], [4.49, 4.13, 0.28], [3.96, 0.63, 11.52], [6.16, 10.45, 6.46], [1.87, 8.63, 2.39], [0.85, 11.16, 5.65], [7.39, 1.23, 4.34], [10.5, 9.99, 10.21], [10.24, 6.7, 8.8], [10.21, 9.07, 6.14], [10.44, 7.94, 1.16], [6.29, 4.52, 8.85], [0.9, 0.7, 8.22], [6.15, 10.94, 0.35], [7.52, 7.06, 4.74], [8.33, 6.15, 11.07]], "Ti": [[6.47, 6.19, 3.57], [3.25, 3.15, 7.19], [2.77, 4.34, 1.18], [10.06, 2.47, 10.16], [3.34, 7.46, 2.95], [4.89, 11.0, 10.44]], "Y": [[9.95, 6.89, 6.53], [11.17, 0.4, 4.09], [9.81, 7.91, 10.66], [4.77, 2.18, 1.21], [2.27, 2.17, 3.44]]}}, "density": {"method": "The volume that VASP's r²SCAN+rVV10 gave after the learned potential's quench.", "known_error": "It was 4% from the measured density (root mean square) in 45 oxide glasses and dense films.", "g_per_cm3": 5.76}, "thermal_conductivity": {"method": "Calculated by the harmonic theory of Allen and Feldman, in r²SCAN+rVV10 without spin, by our plane-wave PAW DFT code. That relaxed the cell's atoms again at its volume, to 0.003 eV/Å, and found its force constants by perturbation theory, at 500 eV and Γ. They were interpolated to 4×4×4 wavevectors, with the long-ranged forces of the Born charges. A mode's diffusivity sums its couplings to the others by the heat flux, and we gave that sum's delta function a Gaussian's standard deviation of 0.89 meV, which is four spacings of the lower half of the modes. The modes have Bose–Einstein statistics, and the structure is frozen at every temperature. Anharmonicity, the long free paths of sound waves, any electrons' heat and a film's interfaces are left out.", "known_error": "It usually reads low, and it failed its check on films. For about 55 bulk oxide glasses at room temperature, it gave a median 0.8 of the measured value, and 0.65 to 1.1 for eight in ten. About a quarter of those were measured as diffusivities, which we multiplied by our own heat capacities. For 19 oxide and nitride films the median was 0.8 too, but that range was 0.5 to 1.6, and it predicted the changes between one laboratory's films no better than assuming none. In–Zn and In–Ga–Zn oxides read 0.45 to 0.75, and no oxide of Hf or Zr could be checked. Other temperatures are nearly unchecked, and the cold values can be much lower still, as Si₃N₄'s was at 100 K.", "cautions": ["Some of these results are doubtful; see the notes after them."], "at_300_k_w_per_m_k": 0.754, "along_x_y_and_z_at_300_k_w_per_m_k": [0.799, 0.723, 0.74], "by_temperature_w_per_m_k": {"100 K": 0.431, "150 K": 0.567, "200 K": 0.657, "250 K": 0.715, "300 K": 0.754, "400 K": 0.8, "500 K": 0.825, "600 K": 0.839}, "notes_on_the_results": {"cautions": ["In this cell, some interpolated modes away from Γ are imaginary, and are left out."]}}, "dielectric_response": {"method": "Perturbation theory in r²SCAN+rVV10 by our DFT code, on a shifted 2×2×2 mesh, with the ions' part from the harmonic modes at Γ. One soft mode can dominate that part in a cell.", "known_error": "These weren't themselves checked against measurements. In 356 oxide cells both constants were a median 2% above those of a method in VASP, whose static constant erred by about 25% against measured oxides. That one was 1.6 to 1.8 times too high for five of nine films with much La or Zr, and only 0.4 to 0.6 of the four highest measured constants, those of Nb₂O₅, SrTa₂O₆, LaLuO₃ and a bismuth borate.", "electronic_dielectric_constant": 4.28, "static_dielectric_constant": 24.7, "mean_born_charges_e": {"La": 4.09, "O": -2.57, "Ti": 4.17, "Y": 3.71}}, "run_times": ["r²SCAN+rVV10 relaxation, perturbation theory with a field and Allen–Feldman sums in our DFT code (98 atoms): 862 s on 16 vCPUs (AMD EPYC)."]}